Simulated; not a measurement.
{"formula": "CaAgZn", "space_group": "Imm2", "property": "electric field gradients and quadrupole couplings", "method": {"name": "r²SCAN", "program": "dft", "known_error": "In our tests on 74 crystals, 83 quadrupole couplings of various elements lay typically 10% from the measured ones, and within 25% four times in five, though small ones can be far off."}, "notes": ["The gradients are for atoms at rest. Vzz is the tensor's principal value of largest size. A coupling is the size of eQVzz/h, for the isotope's tabulated quadrupole moment Q (Stone, IAEA, INDC(NDS)-0833, 2021). A site's number counts its element's sites in the structure's order."], "caution": "Some of these results are doubtful; see the notes after them.", "structure": {"cell": {"a": 4.591, "b": 7.449, "c": 7.671}, "sites": [["Ca", "2a", 0, 0, 0], ["Ca", "2b", 0, 0.5, 0.1009], ["Ag", "4d", 0, 0.1976, 0.3895], ["Zn", "4d", 0, 0.3187, 0.7163]], "relaxed_in": "r²SCAN", "starting_structure": "a calculated one from the Open Quantum Materials Database"}, "values": {"sites": {"Ca1": {"Vzz_1e21_V_per_m2": 0.64, "asymmetry": 0.12, "isotope": "43Ca", "quadrupole_coupling_size_MHz": 0.636, "highest_NQR_line_MHz": 0.136}, "Ca2": {"Vzz_1e21_V_per_m2": -0.48, "asymmetry": 0.48, "isotope": "43Ca", "quadrupole_coupling_size_MHz": 0.473, "highest_NQR_line_MHz": 0.099}, "Ag": {"Vzz_1e21_V_per_m2": 4.18, "asymmetry": 0.01}, "Zn": {"Vzz_1e21_V_per_m2": 0.82, "asymmetry": 0.18, "Vzz_axis": "at 74° to its shortest bond (to Ag)", "isotope": "67Zn", "quadrupole_coupling_size_MHz": 2.41, "highest_NQR_line_MHz": 0.719}}}, "ground_state": {"method": "r²SCAN", "program": "dft", "energy_above_hull_meV_per_atom": 0, "magnetic_order": "none"}, "notes_on_the_results": {"notes": ["At Ca1, Ca2 and Ag, a coarser mesh of k-points may change the gradient by up to a quarter, or by 0.04 × 10²¹ V/m² where it is small."]}, "run_times": {"this_property": ["r²SCAN single point with electric field gradients (6 atoms, 3,072 k-points): 24 s on 16 vCPUs (AMD EPYC).", "r²SCAN single point with electric field gradients (6 atoms, 1,440 k-points): 43 s on 4 vCPUs (AMD EPYC).", "Together these used 9.3 vCPU-minutes."]}}